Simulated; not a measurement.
{"formula": "La2Ir4AlSn3", "space_group": "P-4m2", "property": "electric field gradients and quadrupole couplings", "method": {"name": "r²SCAN", "program": "dft", "known_error": "These runs use's own PAW data, which differ from the ground state's."}, "notes": ["The gradients are for atoms at rest. Vzz is the tensor's principal value of largest size. A coupling is the size of eQVzz/h, for the isotope's tabulated quadrupole moment Q (Stone, IAEA, INDC(NDS)-0833, 2021). A site's number counts its element's sites in the structure's order.", "Spin–orbit coupling is left out, which can move the gradients at and beside Ir and Sn. In our tests it moved some heavy elements' by next to nothing, and Bi's in Bi₂Se₃ by over half."], "caution": "Some of these results are doubtful; see the notes after them.", "structure": {"cell": {"a": 4.41, "c": 10.919}, "sites": [["La", "2g", 0, 0.5, 0.2531], ["Ir", "1a", 0, 0, 0], ["Ir", "1b", 0.5, 0.5, 0], ["Ir", "2g", 0, 0.5, 0.6285], ["Al", "1c", 0.5, 0.5, 0.5], ["Sn", "1d", 0, 0, 0.5], ["Sn", "2g", 0, 0.5, 0.8683]], "relaxed_in": "r²SCAN", "starting_structure": "a guess, made by putting other elements into a known structure and scaling its cell"}, "values": {"sites": {"La": {"Vzz_1e21_V_per_m2": 4.49, "asymmetry": 0.08, "isotope": "139La", "quadrupole_coupling_size_MHz": 22.4, "highest_NQR_line_MHz": 4.79}, "Ir1": {"Vzz_1e21_V_per_m2": 4.45, "asymmetry": 0.0, "Vzz_axis": "along c", "isotope": "191Ir", "quadrupole_coupling_size_MHz": 87.7, "highest_NQR_line_MHz": 43.9}, "Ir2": {"Vzz_1e21_V_per_m2": 3.85, "asymmetry": 0.0, "Vzz_axis": "along c", "isotope": "191Ir", "quadrupole_coupling_size_MHz": 75.9, "highest_NQR_line_MHz": 37.9}, "Ir3": {"Vzz_1e21_V_per_m2": 10.3, "asymmetry": 0.17, "Vzz_axis": "at right angles to c", "isotope": "191Ir", "quadrupole_coupling_size_MHz": 204, "highest_NQR_line_MHz": 102}, "Al": {"Vzz_1e21_V_per_m2": -0.68, "asymmetry": 0.0, "isotope": "27Al", "quadrupole_coupling_size_MHz": 2.4, "highest_NQR_line_MHz": 0.72}, "Sn1": {"Vzz_1e21_V_per_m2": -4.61, "asymmetry": 0.0}, "Sn2": {"Vzz_1e21_V_per_m2": -7.26, "asymmetry": 0.03}}}, "ground_state": {"method": "r²SCAN", "program": "dft", "energy_above_hull_meV_per_atom": 89, "magnetic_order": "none"}, "notes_on_the_results": {"notes": ["By Löwdin's projections in the DFT code, Ir1's d orbitals hold 8.17 electrons, and dxy + dx²−y² − (dxz + dyz)/2 − dz² is −0.15, with z along the axis of Vzz; Ir2's d orbitals hold 8.17 electrons, and dxy + dx²−y² − (dxz + dyz)/2 − dz² is −0.15, with z along the axis of Vzz; Ir3's d orbitals hold 8.25 electrons, and dxy + dx²−y² − (dxz + dyz)/2 − dz² is −0.02, with z along the axis of Vzz. These counts move charge from anions to cations, so they compare only between sites with like neighbours, and to about 0.03 electron. A positive imbalance makes Vzz more positive, but uneven p orbitals, which aren't counted, often outweigh it.", "The gradient at Ir1, Ir2 and Ir3 is less sure than the known error says.", "At La, Al, Sn1 and Sn2, a coarser mesh of k-points may change the gradient by up to a quarter, or by 0.04 × 10²¹ V/m² where it is small."]}, "run_times": {"this_property": ["r²SCAN single point with electric field gradients (10 atoms, 1,960 k-points): 4.8 min on 4 vCPUs (Intel Xeon).", "r²SCAN single point with electric field gradients on a coarser k-mesh as a check (10 atoms, 800 k-points): 1.8 min on 4 vCPUs (Intel Xeon).", "r²SCAN single point (10 atoms, 384 k-points): 45 s on 4 vCPUs (AMD EPYC).", "Together these used 29 vCPU-minutes."]}}